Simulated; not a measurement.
{"formula": "Sr2Rh3IrSb4", "space_group": "P-4m2", "property": "Bader charges", "method": {"name": "r²SCAN, with Bader's analysis of the density", "program": "our DFT code", "known_error": "In our tests on over 100 crystals, our DFT code's and VASP's mean charges of an element differed by 0.01 e in the median, and by about 0.3 e at most, in perchlorates, where our DFT code's match a calculation with all the electrons."}, "notes": ["Sites are numbered by element in the order of the structure's list, and are given only where an element's atoms differ by 0.05 e or more.", "A Bader charge is not an oxidation state: in a salt it's usually smaller, and in an alloy it also counts how the atoms share the space.", "Our own script averages the atoms' charges, and gives any maximum of the density on a bond between two like atoms of a non-metal or metalloid to those atoms.", "Electrons between the atoms, as in an electride, count as an atom's unless the density has a maximum there.", "The values leave out spin–orbit coupling.", "The remaining notes are on the crystal's structure and ground state.", "The magnetic orders were compared without spin–orbit coupling, which is strong on Rh, and can change which is lowest."], "caution": "The crystal's structure or ground state is in some doubt; see the notes after the results.", "structure": {"cell": {"a": 4.559, "c": 10.622}, "sites": [["Sr", "2g", 0, 0.5, 0.249], ["Rh", "1a", 0, 0, 0], ["Rh", "2g", 0, 0.5, 0.623], ["Ir", "1b", 0.5, 0.5, 0], ["Sb", "1c", 0.5, 0.5, 0.5], ["Sb", "1d", 0, 0, 0.5], ["Sb", "2g", 0, 0.5, 0.8708]], "relaxed_in": "r²SCAN", "starting_structure": "a calculated one from the Alexandria database"}, "values": {"mean_charges_e": {"Sr": 1.42, "Rh": -0.79, "Ir": -0.95, "Sb": 0.13}, "charges_of_unlike_sites_e": {"Rh1": -0.55, "Rh2": -0.92}, "mean_basin_volumes_Å3": {"Sr": 18.5, "Rh": 22.0, "Ir": 24.7, "Sb": 23.2}}, "ground_state": {"method": "r²SCAN", "program": "our DFT code", "energy_above_hull_meV_per_atom": 12, "magnetic_order": "antiferromagnetic", "kind_of_order_is_decided_in_this_method": false}, "notes_on_the_results": {"notes": ["The remaining notes are on the crystal's structure and ground state.", "The magnetic order is undecided, since the lowest states are too close to rank with confidence. DFT often gives a metal weak moments that the real one lacks, so this one's may not be real."]}, "run_times": {"this_property": ["Our DFT code, r²SCAN single point with Bader charges (20 atoms, 256 k-points, spin-polarised): 75 s on 16 vCPUs (AMD EPYC)."]}}